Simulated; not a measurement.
{"formula": "La3Y13O24", "space_group": "P1", "property": "Pockels effect", "method": {"name": "r²SCAN perturbation theory for χ⁽²⁾, the Raman tensors, the Born charges and the vibrations at Γ, in a clamped cell at 0 K and at low optical frequency", "program": "The DFT code, with our own scripts for combining those by Veithen, Gonze and Ghosez's formula", "known_error": "In our tests on ten bulk crystals with gaps over 1.5 eV in r²SCAN, a main entry was typically 16% from the measured one and 0.6 to 1.3 times it, but three or four times off against films of AlN and GaN, and other entries were rougher."}, "notes": ["r is in Voigt's notation, with x along a and y in the plane of a and b. Symmetry gives the entries that aren't listed, and all change sign in the inverted crystal.", "Each largest value is over all polarisations of the light and directions of the field. The field's sense, which isn't given, is the one that makes r positive, and its parts' signs follow that.", "A field E changes the refractive index n by −n³rE/2.", "The electrons' and the ions' parts are given for the six largest entries only.", "The remaining notes are on the crystal's structure and ground state.", "The gap in r²SCAN is typically 20 to 30% too narrow, by our tests."], "structure": {"cell": {"a": 9.263, "b": 9.329, "c": 9.332, "alpha": 109.59, "beta": 109.28, "gamma": 109.35}, "sites": [["La", "1a", 0, 0, 0], ["La", "1a", 0.0277, 0.2178, 0.7434], ["La", "1a", 0.8031, 0.5248, 0.7754], ["Y", "1a", 0.0298, 0.7141, 0.2499], ["Y", "1a", 0.0654, 0.5035, 0.5595], ["Y", "1a", 0.251, 0.4723, 0.2846], ["Y", "1a", 0.2784, 0.2477, 0.5244], ["Y", "1a", 0.2828, 0.7508, 0.0289], ["Y", "1a", 0.315, 0.0319, 0.7738], ["Y", "1a", 0.4907, 0.9922, 0.4887], ["Y", "1a", 0.5254, 0.7843, 0.8089], ["Y", "1a", 0.5292, 0.2795, 0.3062], ["Y", "1a", 0.5603, 0.4986, 0.061], ["Y", "1a", 0.7414, 0.9621, 0.2731], ["Y", "1a", 0.7752, 0.7443, 0.5192], ["Y", "1a", 0.777, 0.2506, 0.036], ["O", "1a", 0.0053, 0.2168, 0.4729], ["O", "1a", 0.0113, 0.491, 0.3025], ["O", "1a", 0.0199, 0.2714, 0.0092], ["O", "1a", 0.0481, 0.9669, 0.7537], ["O", "1a", 0.0521, 0.4916, 0.7968], ["O", "1a", 0.0568, 0.7879, 0.05], ["O", "1a", 0.2348, 0.9761, 0.4935], ["O", "1a", 0.2585, 0.221, 0.2672], ["O", "1a", 0.2725, 0.7852, 0.7898], ["O", "1a", 0.2908, 0.716, 0.2663], ["O", "1a", 0.3218, 0.2912, 0.7936], ["O", "1a", 0.3216, 0.5208, 0.5624], ["O", "1a", 0.5067, 0.7047, 0.0151], ["O", "1a", 0.5075, 0.5187, 0.2849], ["O", "1a", 0.5156, 0.0172, 0.2525], ["O", "1a", 0.5337, 0.2354, 0.0565], ["O", "1a", 0.5392, 0.2655, 0.5557], ["O", "1a", 0.5539, 0.0152, 0.757], ["O", "1a", 0.7268, 0.7386, 0.744], ["O", "1a", 0.7357, 0.9749, 0.5239], ["O", "1a", 0.7688, 0.4758, 0.9984], ["O", "1a", 0.7748, 0.0185, 0.0664], ["O", "1a", 0.8069, 0.5049, 0.5045], ["O", "1a", 0.8188, 0.7588, 0.2952]], "relaxed_in": "r²SCAN", "starting_structure": "a guess, made by putting other elements into another crystal's structure, and relaxing or resizing it with learned potentials"}, "values": {"largest_r_pm_per_V": 0.3, "largest_n3r_pm_per_V": 2.25, "largest_n3r_over_the_permittivity_along_the_field_pm_per_V": 0.16, "of_the_largest_r": {"light_polarised": "at θ = 18° from z and φ = 68° from x", "field": "at θ = 76° from z and φ = −131° from x", "electrons_part_pm_per_V": 0.03, "ions_part_pm_per_V": 0.27, "clamped_permittivity_along_the_field": 13.7}, "r_pm_per_V": {"r32": 0.23, "r13": -0.2, "r21": 0.17, "r62": 0.15, "r31": 0.15, "r11": -0.15, "r33": -0.1, "r41": 0.08, "r23": -0.07, "r43": 0.04, "r63": 0.04, "r52": 0.04, "r51": -0.03, "r61": 0.02, "r12": 0.02, "r53": 0.01, "r22": -0.01, "r42": 0.0}, "electrons_parts_pm_per_V": {"r32": 0.02, "r13": -0.01, "r21": 0.06, "r62": 0.06, "r31": 0.01, "r11": -0.09}, "ions_parts_pm_per_V": {"r32": 0.21, "r13": -0.2, "r21": 0.11, "r62": 0.1, "r31": 0.14, "r11": -0.06}, "refractive_indices_for_light_polarised": {"at θ = 82° from z and φ = −164° from x": 1.952, "at θ = 82° from z and φ = −72° from x": 1.954, "at θ = 12° from z and φ = 62° from x": 1.954}}, "ground_state": {"method": "r²SCAN", "program": "dft", "energy_above_hull_meV_per_atom": 16, "magnetic_order": "none"}, "notes_on_the_results": {"notes": ["The electrons' response keeps r²SCAN's own gap, which is about 4.3 eV on its k-mesh, though a mesh can miss the band edges. The cell is clamped, as above its acoustic resonances, so the part that a piezoelectric strain adds is left out.", "The product n³r is largest for about the same light and field as r.", "The ratio of n³r to the clamped permittivity along the field is largest for about the same light and field as r."]}, "run_times": {"this_property": ["r²SCAN DFPT Raman tensors and χ⁽²⁾ with their ground state (40 atoms, 2×2×2 k-mesh, further k-points of its own for the field's response): 8.6 min on 16 vCPUs (Intel Xeon).", "r²SCAN DFPT Γ-point phonons, permittivity and Born charges with their ground state (40 atoms, 3×3×3 k-mesh, further k-points of its own for the field's response): 16 min on 16 vCPUs (Intel Xeon).", "Together these used 6.4 vCPU-hours."]}}